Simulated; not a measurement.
{"material": "amorphous SiO₂/largely crystalline HfO₂ with an oxide layer of 75% Pa and 25% Eu", "family": "dipole layers between amorphous silica and largely crystalline hafnia", "design": {"dopant": "Pa", "codopant": "Eu", "share": 25}, "added_cations_1e14_per_cm2": {"Eu": 1.81, "Pa": 5.44}, "method": "Learned potentials made this structure. NEP89 quenched the two films, and PET-MAD relaxed them, and then, with every mass set to 25 u, melted the middle of the stack at 5000 K, held it at 3200 K for 4.5 ps, cooled it to 1400 K in 9 ps and then to 100 K, and relaxed it. r²SCAN in VASP at 420 eV (PAW, Γ point, dipole correction) then relaxed it for up to 12 steps, towards 0.12 eV/Å. Atoms tagged 0 stayed where the potentials put them, and those tagged 2 moved as one body. A threshold shift is the vacuum step of a blank, which is the same stack with a layer of HfO₂, less this stack's. The learned potential is poor for open 4f shells, so it melted Y in place of Eu, and only the DFT relaxation tells the two apart. There Eu is trivalent, with its 4f electrons held in the core, so their levels are left out of the gap. Our DFT code has no PAW file of Eu, Gd or Yb with 4f in the core, so VASP calculated these cells. The undoped ones are our DFT code's.", "check_against_measurements": "This method missed its check: for six elements, differences between mean shifts were 0.32 V off, where 0.25 was allowed and predicting no change gives 0.44. That supports a large change's direction, and not its size. The other quantities are unchecked. No measured shift was compared for Eu. No measured shift was compared for Pa.", "limits": "There is no silicon channel, gate metal or fixed charge, and the layer was put at the interface by hand. The potentials have no explicit long-range electrostatics. PET-MAD's energies favour large dipoles more than r²SCAN's do, so it probably exaggerates differences between layers. The slab's free faces can set its gap. The melt's height is fixed by an assumed volume for each oxide, which the added thickness mostly repeats.", "note": "This is one small glass. Its step scatters from glass to glass by 0.6 to 1.2 V, depending on the layer, so only the mean of many is a prediction. A state's shares are of its weight inside VASP's PAW spheres, and another division would give other shares.", "zero_of_the_shifts": "The blank only adds HfO₂ to HfO₂, which should shift nothing, yet its vacuum step lies 0.26 ± 0.05 V from that of the stack with no layer, for an unknown cause. So the zero of these shifts is unsure by about that much, and those from the blank were mostly more negative than the measured ones.", "threshold_shift_of_all_cells_V": {"mean": -0.34, "standard_error": 0.055, "cells": 128, "mean_from_the_stack_with_no_layer": -0.075}, "r2SCAN": {"vacuum_step_hafnia_less_silica_eV": -1.225, "slab_gap_eV": 2.329, "highest_filled_state_shares": {"O": 0.93, "Si": 0.0, "Hf": 0.05, "Eu": 0.0, "Pa": 0.02}, "lowest_empty_state_shares": {"O": 0.02, "Si": 0.0, "Hf": 0.0, "Eu": 0.0, "Pa": 0.98}, "threshold_shift_V": -0.435, "largest_force_left_eV_per_angstrom": 0.298, "dopants": {"Eu": {"effective_coordination_number": 6.82, "oxygen_bond_angstrom": 2.407, "share_of_its_oxygens_on_Si": 0.4, "share_of_its_oxygens_on_Hf": 0.8}, "Pa": {"effective_coordination_number": 5.42, "oxygen_bond_angstrom": 2.172, "share_of_its_oxygens_on_Si": 0.27, "share_of_its_oxygens_on_Hf": 0.63}}, "Si_O_Si_bridges": 40, "oxygens_on_one_Si": 16, "O_O_bonds": 0}, "structure_from_the_learned_potentials": {"cell_angstrom": [10.5, 10.5, 30.0], "elements": "O O O O O O Si O O O O Si O Si O O O O O O Si Si O O O Si O O Si Si O O Si O O O Si Si O O O Si O Si O Si O O O O O Si Si Si O O Si Si O Si O Si O Si O O O Si O O O Si O Hf Hf O O Hf O Hf Hf O O Hf O O Hf O O O O O Hf Hf Hf O O O O O O Hf O Hf O O O Hf O Hf O Hf Hf Hf O O Hf O O O O O O Hf O O O O O O O O Hf O O O Hf Hf O O Hf Hf O O O O O Eu Pa Pa O O O O Eu O O O Pa O O O O O O Pa Pa O Pa O", "tags": "01110010100100101010101110010100001011001011010001100111001001001101110112221122112222222111111122212222122211122111112121111222112112212122211111111111111111111111111111", "positions_angstrom": [[5.513, 0.102, 5.697], [10.041, 0.918, 10.28], [10.167, 6.136, 12.457], [5.936, 7.17, 10.646], [1.048, 9.253, 6.461], [4.401, 6.578, 8.585], [4.386, 3.429, 9.855], [0.268, 1.223, 5.656], [7.021, 0.01, 15.82], [9.171, 1.807, 7.642], [7.974, 6.078, 5.528], [0.245, 0.409, 16.682], [6.774, 4.021, 6.506], [9.333, 6.546, 8.27], [6.944, 3.214, 12.392], [2.059, 8.61, 8.774], [1.296, 7.554, 11.023], [5.366, 3.629, 8.588], [9.572, 6.522, 9.878], [2.837, 3.448, 9.148], [4.956, 7.768, 9.533], [8.251, 4.642, 6.306], [4.912, 4.505, 10.996], [6.715, 5.767, 12.624], [3.78, 0.161, 12.192], [6.03, 10.327, 8.711], [4.247, 4.987, 6.543], [6.062, 0.042, 10.318], [10.263, 1.562, 8.795], [2.218, 8.685, 10.349], [8.074, 7.434, 7.715], [4.642, 2.486, 6.289], [9.298, 1.867, 6.022], [9.106, 3.44, 5.584], [6.076, 0.703, 12.788], [2.879, 0.58, 6.196], [5.093, 0.747, 11.481], [5.808, 4.393, 12.374], [4.71, 0.629, 8.171], [7.489, 8.835, 5.601], [6.392, 7.868, 16.376], [4.408, 0.924, 6.58], [8.638, 8.208, 14.686], [0.872, 0.891, 11.29], [7.22, 0.104, 7.658], [3.955, 8.155, 14.409], [5.75, 8.758, 8.474], [9.016, 5.047, 7.696], [2.831, 7.26, 6.64], [1.534, 2.392, 11.166], [1.712, 10.133, 10.765], [1.318, 0.357, 6.576], [1.547, 7.996, 7.367], [1.446, 3.528, 9.996], [2.769, 3.826, 16.577], [0.826, 0.724, 12.896], [7.268, 7.373, 6.282], [4.265, 6.544, 6.963], [9.708, 9.718, 16.884], [5.257, 3.793, 6.975], [1.049, 0.831, 8.113], [6.288, 7.283, 12.206], [5.643, 7.14, 6.321], [7.098, 10.354, 6.046], [4.605, 2.068, 10.688], [3.815, 8.448, 10.484], [0.276, 7.023, 7.65], [7.864, 2.596, 13.601], [7.476, 8.38, 12.289], [0.215, 3.113, 9.064], [8.124, 0.929, 5.384], [0.285, 6.303, 10.964], [8.554, 1.11, 13.489], [0.468, 1.977, 24.185], [0.469, 7.232, 24.184], [5.721, 3.13, 24.607], [2.578, 7.271, 20.565], [2.69, 0.079, 13.856], [9.222, 8.382, 24.608], [9.219, 9.817, 23.08], [0.489, 0.33, 20.224], [7.449, 0.396, 18.396], [2.214, 8.38, 24.61], [7.468, 7.234, 24.188], [7.468, 0.728, 22.599], [3.968, 0.728, 22.597], [2.219, 4.566, 23.087], [5.719, 8.382, 24.616], [9.219, 5.94, 24.557], [5.413, 4.464, 20.988], [5.814, 5.703, 18.83], [8.277, 5.744, 15.947], [7.305, 6.546, 20.444], [3.927, 2.533, 20.793], [7.784, 1.692, 16.806], [4.483, 8.499, 18.162], [7.472, 3.454, 22.792], [3.969, 5.979, 22.602], [0.472, 5.971, 22.604], [1.277, 0.38, 15.448], [0.47, 3.445, 22.794], [3.968, 7.23, 24.188], [5.716, 0.69, 24.554], [2.218, 9.815, 23.078], [8.029, 4.672, 20.112], [0.468, 8.695, 22.785], [2.221, 5.938, 24.558], [5.72, 4.571, 23.082], [6.116, 2.178, 20.306], [7.492, 0.642, 20.385], [2.579, 8.549, 13.67], [5.718, 9.818, 23.084], [9.222, 4.568, 23.086], [0.428, 7.241, 20.444], [9.067, 7.192, 21.037], [0.428, 8.916, 19.488], [3.926, 5.735, 20.244], [2.094, 1.934, 20.161], [2.217, 3.127, 24.615], [2.959, 2.131, 14.244], [3.969, 3.453, 22.798], [8.153, 3.394, 17.924], [3.599, 1.396, 16.72], [6.251, 3.694, 18.922], [0.108, 6.914, 16.353], [9.218, 0.687, 24.552], [3.97, 8.702, 22.799], [0.468, 0.721, 22.6], [5.339, 7.317, 20.704], [4.056, 0.517, 19.247], [7.468, 5.98, 22.604], [4.074, 3.405, 18.988], [4.992, 6.649, 17.128], [9.219, 3.13, 24.612], [5.717, 5.94, 24.556], [3.744, 7.0, 15.526], [7.469, 1.984, 24.181], [9.642, 3.78, 19.184], [7.468, 8.702, 22.797], [2.217, 0.685, 24.55], [3.968, 1.98, 24.183], [2.484, 2.271, 18.131], [2.196, 9.951, 21.042], [9.553, 2.002, 20.032], [5.209, 7.836, 13.328], [1.0, 0.732, 18.107], [4.36, 9.669, 15.022], [0.546, 2.428, 14.442], [8.47, 7.965, 16.878], [1.477, 5.491, 17.018], [0.177, 5.737, 19.114], [1.175, 4.991, 10.607], [2.64, 4.365, 21.0], [5.953, 9.929, 20.945], [5.111, 10.42, 17.218], [5.337, 4.751, 16.442], [3.188, 6.065, 18.218], [0.789, 3.507, 18.002], [9.413, 5.824, 14.389], [4.823, 4.229, 13.624], [7.018, 2.619, 15.002], [9.813, 1.728, 16.233], [9.178, 10.145, 20.99], [7.876, 7.56, 18.748], [9.169, 3.592, 13.758], [4.012, 9.066, 20.178], [7.277, 9.802, 13.853], [0.631, 4.642, 15.137], [4.53, 3.126, 15.444], [5.92, 2.264, 17.355]]}, "structure_after_r2SCAN": {"cell_angstrom": [10.5, 10.5, 30.0], "elements": "O O O O O O Si O O O O Si O Si O O O O O O Si Si O O O Si O O Si Si O O Si O O O Si Si O O O Si O Si O Si O O O O O Si Si Si O O Si Si O Si O Si O Si O O O Si O O O Si O Hf Hf O O Hf O Hf Hf O O Hf O O Hf O O O O O Hf Hf Hf O O O O O O Hf O Hf O O O Hf O Hf O Hf Hf Hf O O Hf O O O O O O Hf O O O O O O O O Hf O O O Hf Hf O O Hf Hf O O O O O Eu Pa Pa O O O O Eu O O O Pa O O O O O O Pa Pa O Pa O", "tags": "01110010100100101010101110010100001011001011010001100111001001001101110112221122112222222111111122212222122211122111112121111222112112212122211111111111111111111111111111", "positions_angstrom": [[5.513, 0.102, 5.697], [10.07, 0.89, 10.278], [10.18, 6.234, 12.42], [5.971, 7.199, 10.637], [1.048, 9.253, 6.461], [4.401, 6.578, 8.585], [4.383, 3.436, 9.845], [0.268, 1.223, 5.656], [7.189, -0.008, 15.629], [9.171, 1.807, 7.642], [7.974, 6.078, 5.528], [0.223, 0.463, 16.661], [6.774, 4.021, 6.506], [9.333, 6.546, 8.27], [6.958, 3.3, 12.265], [2.059, 8.61, 8.774], [1.285, 7.644, 11.003], [5.366, 3.629, 8.588], [9.573, 6.554, 9.872], [2.837, 3.448, 9.148], [4.971, 7.763, 9.529], [8.251, 4.642, 6.306], [4.865, 4.571, 10.934], [6.61, 5.8, 12.64], [3.912, 0.233, 12.289], [6.03, 10.327, 8.711], [4.247, 4.987, 6.543], [6.104, 0.068, 10.303], [10.263, 1.562, 8.795], [2.258, 8.737, 10.336], [8.074, 7.434, 7.715], [4.642, 2.486, 6.289], [9.298, 1.867, 6.022], [9.106, 3.44, 5.584], [6.314, 0.698, 12.712], [2.879, 0.58, 6.196], [5.189, 0.782, 11.496], [5.762, 4.429, 12.297], [4.71, 0.629, 8.171], [7.489, 8.835, 5.601], [6.277, 8.046, 16.419], [4.408, 0.924, 6.58], [8.787, 8.389, 14.641], [0.924, 0.906, 11.256], [7.22, 0.104, 7.658], [3.809, 8.171, 14.335], [5.75, 8.758, 8.474], [9.016, 5.047, 7.696], [2.831, 7.26, 6.64], [1.49, 2.453, 11.206], [1.866, 10.24, 10.698], [1.318, 0.357, 6.576], [1.547, 7.996, 7.367], [1.442, 3.566, 9.995], [2.779, 3.809, 16.578], [0.831, 0.642, 12.84], [7.268, 7.373, 6.282], [4.265, 6.544, 6.963], [9.747, 9.732, 16.91], [5.257, 3.793, 6.975], [1.049, 0.831, 8.113], [6.166, 7.311, 12.236], [5.643, 7.14, 6.321], [7.098, 10.354, 6.046], [4.664, 2.103, 10.713], [3.844, 8.466, 10.474], [0.276, 7.023, 7.65], [7.868, 2.833, 13.533], [7.37, 8.388, 12.394], [0.215, 3.112, 9.074], [8.124, 0.929, 5.384], [0.306, 6.368, 10.936], [8.807, 1.481, 13.379], [0.474, 2.04, 24.058], [0.474, 7.295, 24.057], [5.727, 3.193, 24.48], [2.601, 7.322, 20.439], [2.677, 0.142, 13.863], [9.228, 8.445, 24.481], [9.225, 9.88, 22.953], [0.484, 0.366, 20.152], [7.387, 0.412, 18.26], [2.219, 8.442, 24.483], [7.474, 7.296, 24.062], [7.474, 0.791, 22.472], [3.974, 0.791, 22.47], [2.224, 4.629, 22.96], [5.725, 8.444, 24.489], [9.225, 6.002, 24.43], [5.471, 4.55, 20.875], [5.798, 5.704, 18.682], [8.157, 6.058, 15.833], [7.284, 6.57, 20.355], [3.904, 2.541, 20.717], [7.721, 1.741, 16.703], [4.336, 8.477, 18.104], [7.478, 3.517, 22.665], [3.974, 6.042, 22.475], [0.477, 6.034, 22.477], [1.225, 0.41, 15.41], [0.476, 3.508, 22.668], [3.974, 7.293, 24.061], [5.721, 0.753, 24.427], [2.223, 9.878, 22.952], [8.048, 4.718, 19.996], [0.474, 8.758, 22.658], [2.227, 6.0, 24.431], [5.726, 4.633, 22.956], [6.146, 2.208, 20.218], [7.467, 0.65, 20.278], [2.448, 8.619, 13.589], [5.724, 9.881, 22.958], [9.228, 4.631, 22.959], [0.436, 7.273, 20.413], [9.073, 7.197, 20.924], [0.435, 8.949, 19.463], [3.95, 5.778, 20.151], [2.103, 1.973, 20.097], [2.222, 3.19, 24.488], [2.814, 2.194, 14.191], [3.975, 3.516, 22.671], [8.161, 3.387, 17.857], [3.614, 1.406, 16.594], [6.266, 3.722, 18.878], [0.039, 6.922, 16.316], [9.223, 0.75, 24.425], [3.975, 8.764, 22.672], [0.474, 0.784, 22.474], [5.336, 7.355, 20.57], [4.02, 0.538, 19.108], [7.473, 6.043, 22.477], [4.106, 3.391, 18.932], [4.92, 6.683, 17.036], [9.225, 3.192, 24.485], [5.722, 6.002, 24.43], [3.608, 7.056, 15.502], [7.475, 2.047, 24.054], [9.634, 3.782, 19.112], [7.474, 8.764, 22.671], [2.223, 0.748, 24.424], [3.973, 2.043, 24.056], [2.54, 2.258, 18.047], [2.201, 10.004, 20.944], [9.534, 2.02, 19.937], [4.978, 7.754, 13.246], [1.003, 0.794, 18.063], [4.208, 9.663, 14.994], [0.477, 2.483, 14.326], [8.377, 8.113, 16.847], [1.449, 5.494, 17.049], [0.227, 5.765, 19.05], [1.189, 5.048, 10.573], [2.664, 4.411, 20.897], [5.933, 9.978, 20.835], [5.131, 10.316, 17.07], [5.235, 4.884, 16.183], [3.194, 6.031, 18.145], [0.793, 3.529, 17.962], [9.526, 6.027, 14.404], [4.768, 4.081, 13.5], [6.985, 2.63, 14.89], [9.755, 1.746, 16.206], [9.161, 10.19, 20.878], [7.807, 7.635, 18.709], [9.047, 3.93, 13.796], [3.98, 9.112, 20.085], [7.757, 10.018, 13.663], [0.644, 4.716, 15.132], [4.488, 3.155, 15.388], [5.907, 2.391, 17.228]]}, "run_times": ["melt and quench of 2 cells with the learned potential PET-MAD, 64 runs (170 atoms): 2,748 to 5,863 s each on 4 vCPUs (AMD EPYC, Intel Xeon).", "r²SCAN relaxation in VASP, 128 runs (170 atoms): 1,240 to 6,112 s each on 16 vCPUs (AMD EPYC, Intel Xeon).", "HSE06 single point in VASP, 4 runs (170 atoms): 1,778 to 3,280 s each on 16 vCPUs (AMD EPYC)."]}